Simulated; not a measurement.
{"formula": "PbTiO3", "space_group": "Pm-3m", "property": "Seebeck coefficient against doping and temperature", "of": {"carriers": "electrons"}, "method": {"name": "Boltzmann equation at a constant relaxation time, on r²SCAN's bands with spin–orbit coupling", "program": "The DFT code and BoltzTraP2 26.3.1"}, "notes": ["BoltzTraP2 interpolated the bands from 178 k-points that symmetry leaves distinct, and misses further points near the edges by about 1 meV.", "Each mass is that of one parabolic band with as many electrons and the same conductivity or Seebeck coefficient.", "While one sign of carrier conducts, the coefficient depends on how the relaxation time changes with energy, and not on its length. The second set of values has scattering in proportion to the density of states, which in doped crystals missed measurements by more, nearly always falling short, and sometimes had the wrong sign.", "Doping only moves the Fermi level in the static crystal's bands, which is crude at 10²¹ per cm³. Phonon drag and polarons are left out, and whether the crystal can be so doped or so heated isn't calculated.", "The remaining notes are on the crystal's structure and ground state.", "A real form can lie above another if it is made at high pressure or temperature. DFT can also misrank two forms, as r²SCAN puts rutile above anatase, and hcp Co above bcc.", "The gap in r²SCAN is typically 20 to 30% too narrow, by our tests."], "caution": "Some of these results are doubtful; see the notes after them.", "structure": {"cell": {"a": 3.935}, "sites": [["Pb", "1a", 0, 0, 0], ["Ti", "1b", 0.5, 0.5, 0.5], ["O", "3c", 0, 0.5, 0.5]], "relaxed_in": "r²SCAN", "starting_structure": "a measured one from the Crystallography Open Database"}, "values": {"net_doping_per_cm3": [1e+18, 1e+19, 1e+20, 1e+21], "seebeck_coefficient_microvolt_per_K": {"300 K": [-685, -487, -289, -99], "600 K": [-747, -548, -350, -155], "900 K": [-783, -585, -386, -190]}, "seebeck_coefficient_with_scattering_by_density_of_states_microvolt_per_K": {"300 K": [-662, -465, -271, -92], "600 K": [-734, -536, -338, -144], "900 K": [-769, -571, -373, -176]}, "conductivity_over_relaxation_time_1e18_per_ohm_m_s": {"300 K": [0.036, 0.36, 3.6, 35], "600 K": [0.035, 0.35, 3.5, 34], "900 K": [0.033, 0.33, 3.3, 32]}, "fermi_level_above_the_conduction_band_bottom_eV": {"300 K": [-0.14, -0.08, -0.02, 0.08], "600 K": [-0.33, -0.21, -0.09, 0.06], "900 K": [-0.54, -0.36, -0.18, 0.03]}, "conductivity_mass_in_electron_masses": {"300 K": [0.77, 0.77, 0.78, 0.8], "600 K": [0.81, 0.81, 0.81, 0.84], "900 K": [0.85, 0.85, 0.85, 0.87]}, "seebeck_mass_in_electron_masses": {"300 K": [4.4, 4.4, 4.3, 3.6], "600 K": [3.6, 3.6, 3.5, 3.2], "900 K": [3.1, 3.1, 3.1, 2.9]}, "highest_power_factor_over_relaxation_time_1e10_W_per_m_K2_s": {"300 K": 42, "600 K": 81, "900 K": 120}, "doping_at_that_power_factor_per_cm3": {"300 K": 4e+20, "600 K": 8e+20, "900 K": 1e+21}, "seebeck_coefficient_at_that_power_factor_microvolt_per_K": {"300 K": -168, "600 K": -171, "900 K": -190}, "gap_of_these_bands_eV": 1.88}, "ground_state": {"method": "r²SCAN", "program": "dft", "energy_above_hull_meV_per_atom": 30, "magnetic_order": "none"}, "notes_on_the_results": {"notes": ["The bands have a gap of 1.88 eV, against a gap of 1.92 eV without spin–orbit coupling.", "Within 0.3 eV of their bottom, the conduction bands have minima at Γ (one valley, shared by 2 bands) and at Γ (one valley, 0.04 eV higher).", "The highest power factor is sought among the dopings of 10¹⁷ to 10²¹ per cm³ that give the coefficient the carriers' own sign, and leave the Fermi level within 0.5 eV of the gap. At 900 K it is still rising at one of those limits.", "The remaining notes are on the crystal's structure and ground state.", "The crystal lies 30 meV per atom above another structure of this formula, a measured one (COD 2107521) in space group P4mm."], "on_the_method": {"known_error": "In our only tests with gaps over 1 eV in r²SCAN, on three oxides and TiCoSb, whose gaps reach 2.2 eV, it fell short of all 14 measured coefficients, typically by a third."}}, "run_times": {"this_property": ["r²SCAN+SOC single point with band energies, 3 runs (5 atoms, 128 k-points): from 6 s (bands at 40 k-points) to 10 s (bands at 93 k-points) on 4 vCPUs (AMD EPYC), summing to 24 s.", "BoltzTraP2, band interpolation and Boltzmann transport (5 atoms, 6 bands, 178 irreducible k-points): 7 s on 4 vCPUs (AMD EPYC).", "BoltzTraP2, band interpolation and search for valleys (5 atoms, 6 bands, 178 irreducible k-points): 4 s on 4 vCPUs (AMD EPYC).", "Together these used 2.3 vCPU-minutes."]}}